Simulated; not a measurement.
{"material": "amorphous SiO₂/largely crystalline HfO₂ with an oxide layer of 75% Ge and 25% Be", "family": "dipole layers between amorphous silica and largely crystalline hafnia", "design": {"dopant": "Ge", "codopant": "Be", "share": 25}, "added_cations_1e14_per_cm2": {"Be": 1.81, "Ge": 5.44}, "method": "Learned potentials made this structure. NEP89 quenched the two films, and PET-MAD relaxed them, and then, with every mass set to 25 u, melted the middle of the stack at 5000 K, held it at 3200 K for 4.5 ps, cooled it to 1400 K in 9 ps and then to 100 K, and relaxed it. r²SCAN at 500 eV (PAW, Γ point, dipole correction) then relaxed it for up to 12 steps, towards 0.12 eV/Å. Atoms tagged 0 stayed where the potentials put them, and those tagged 2 moved as one body. The undoped stacks' and crystalline oxides' values were calculated beforehand in the DFT code, with the same PAW files. A threshold shift is the vacuum step of a blank, which is the same stack with a layer of HfO₂, less this stack's.", "check_against_measurements": "This method missed its check: for six elements, differences between mean shifts were 0.32 V off, where 0.25 was allowed and predicting no change gives 0.44. That supports a large change's direction, and not its size. The other quantities are unchecked. No measured shift was compared for Be. No measured shift was compared for Ge.", "limits": "There is no silicon channel, gate metal or fixed charge, and the layer was put at the interface by hand. The potentials have no explicit long-range electrostatics. PET-MAD's energies favour large dipoles more than r²SCAN's do, so it probably exaggerates differences between layers. The slab's free faces can set its gap. The melt's height is fixed by an assumed volume for each oxide, which the added thickness mostly repeats.", "note": "This is one small glass. Its step scatters from glass to glass by 0.6 to 1.2 V, depending on the layer, so only the mean of many is a prediction. A state's shares are as the DFT code divides it among the atoms, and another division would give other shares.", "zero_of_the_shifts": "The blank only adds HfO₂ to HfO₂, which should shift nothing, yet its vacuum step lies 0.26 ± 0.05 V from that of the stack with no layer, for an unknown cause. So the zero of these shifts is unsure by about that much, and those from the blank were mostly more negative than the measured ones. This layer's mean shift is negative from the blank and positive from the stack with no layer, so the calculation doesn't show which way it moves a threshold.", "threshold_shift_of_all_cells_V": {"mean": -0.013, "standard_error": 0.083, "cells": 125, "mean_from_the_stack_with_no_layer": 0.26}, "r2SCAN": {"vacuum_step_hafnia_less_silica_eV": -1.128, "slab_gap_eV": 3.917, "highest_filled_state_shares": {"O": 0.96, "Si": 0.0, "Hf": 0.04, "Ge": 0.0, "Be": 0.0}, "lowest_empty_state_shares": {"O": 0.59, "Si": 0.05, "Hf": 0.11, "Ge": 0.25, "Be": 0.01}, "threshold_shift_V": -0.697, "largest_force_left_eV_per_angstrom": 0.1, "dopants": {"Be": {"effective_coordination_number": 2.82, "oxygen_bond_angstrom": 1.531, "share_of_its_oxygens_on_Si": 1.0, "share_of_its_oxygens_on_Hf": 0.5}, "Ge": {"effective_coordination_number": 3.97, "oxygen_bond_angstrom": 1.752, "share_of_its_oxygens_on_Si": 0.33, "share_of_its_oxygens_on_Hf": 0.52}}, "Si_O_Si_bridges": 40, "oxygens_on_one_Si": 16, "O_O_bonds": 0}, "structure_from_the_learned_potentials": {"cell_angstrom": [10.5, 10.5, 29.0], "elements": "O Si O O O O O O Si Si O O O Si O O O Si O O Si O O O Si Si O Si Si Si Si O O O O O O Si Si O Si O Si O O O O O Si Si O O O Si O O O Si O O Si O Si O O Si Si O O O O O Hf O O O Hf O O O O O O O O O Hf O Hf O O O O O O O Hf O O O O O Hf O Hf O O O Hf O Hf Hf Hf O O O Hf O Hf Hf O O O Hf Hf O Hf O Hf O O Hf O O O Hf O Hf Hf Hf O Hf O O Ge O O O O O Ge Ge Ge O O Ge Be Be Ge O O O O O O O", "tags": "1100001100011111010100011011000110001000100101011100010010010101011010002121112222112222121221221112211112122222121211112112212221221111121221111111111111111111111111", "positions_angstrom": [[9.402, 5.382, 12.529], [0.735, 1.193, 9.394], [7.84, 9.416, 5.795], [8.157, 5.403, 7.585], [1.144, 0.239, 6.042], [3.814, 4.537, 5.783], [8.1, 9.362, 9.887], [6.54, 0.959, 9.932], [5.002, 1.686, 6.318], [2.759, 5.348, 6.745], [5.724, 2.92, 5.572], [9.639, 4.218, 14.954], [5.959, 8.921, 10.67], [7.488, 8.424, 11.143], [7.061, 4.498, 11.635], [7.758, 6.876, 10.964], [7.448, 3.324, 9.093], [8.378, 5.432, 11.324], [1.737, 1.59, 8.164], [2.734, 7.683, 14.201], [8.158, 5.497, 5.957], [0.932, 2.723, 5.844], [3.029, 6.828, 6.164], [9.184, 4.961, 9.986], [0.666, 9.657, 11.298], [9.995, 9.21, 8.848], [10.352, 8.637, 10.377], [0.131, 1.864, 12.149], [6.322, 9.556, 6.361], [4.019, 7.942, 6.779], [8.679, 4.283, 8.635], [5.305, 5.727, 10.114], [4.883, 5.378, 15.039], [1.177, 5.092, 6.644], [6.14, 9.698, 7.979], [0.122, 8.522, 5.799], [3.124, 10.429, 14.006], [4.744, 5.787, 8.641], [5.435, 4.437, 6.026], [9.903, 0.354, 8.897], [5.521, 4.487, 11.142], [5.652, 0.36, 5.701], [0.051, 3.935, 6.422], [4.442, 4.766, 12.292], [9.838, 3.474, 7.817], [5.181, 3.137, 10.288], [8.956, 8.503, 7.835], [1.548, 0.172, 10.398], [2.134, 9.148, 13.862], [6.148, 2.365, 9.234], [4.578, 7.365, 8.216], [5.369, 8.294, 5.948], [9.338, 4.465, 5.468], [9.31, 5.682, 15.68], [8.583, 6.984, 5.557], [2.973, 9.179, 6.689], [0.26, 2.288, 10.565], [1.333, 9.26, 6.646], [5.412, 1.902, 7.863], [5.613, 9.575, 15.336], [9.041, 8.372, 6.213], [8.043, 8.954, 12.523], [1.845, 1.586, 6.544], [9.883, 1.113, 15.928], [5.596, 4.886, 7.588], [7.072, 10.322, 15.161], [6.586, 9.91, 9.507], [3.397, 1.702, 6.135], [10.07, 0.239, 12.134], [3.217, 5.222, 8.328], [0.969, 8.95, 8.202], [6.674, 5.241, 5.328], [6.525, 7.73, 23.246], [2.226, 2.006, 15.892], [10.481, 5.992, 23.619], [4.09, 6.085, 19.942], [8.496, 2.391, 15.032], [9.776, 3.018, 19.604], [2.423, 9.488, 23.667], [5.228, 9.479, 23.616], [2.742, 4.232, 21.843], [0.022, 4.243, 21.656], [3.35, 10.203, 17.181], [7.824, 0.6, 13.863], [2.424, 5.982, 23.661], [7.998, 0.733, 21.855], [6.524, 0.731, 23.243], [7.67, 9.484, 23.672], [1.236, 3.82, 19.899], [0.028, 0.734, 21.659], [6.579, 5.858, 19.448], [10.474, 2.495, 23.61], [2.747, 0.733, 21.851], [2.239, 4.932, 14.169], [5.278, 7.724, 21.658], [8.0, 7.737, 21.862], [10.102, 9.593, 16.236], [1.515, 1.914, 12.963], [8.534, 2.909, 17.206], [5.271, 4.229, 21.65], [2.418, 2.487, 23.662], [6.966, 3.575, 14.658], [6.782, 1.745, 17.92], [3.907, 9.327, 19.991], [2.954, 2.743, 17.612], [0.03, 7.749, 21.667], [4.91, 2.448, 17.861], [7.994, 4.239, 21.85], [3.862, 5.982, 22.133], [7.665, 2.484, 23.661], [9.112, 5.987, 22.146], [1.274, 4.236, 23.239], [5.144, 4.27, 19.213], [5.277, 0.726, 21.655], [4.665, 7.826, 17.74], [5.227, 5.975, 23.611], [5.576, 7.615, 19.645], [2.007, 6.63, 16.571], [2.886, 6.521, 18.255], [10.462, 7.431, 19.529], [5.223, 2.482, 23.608], [1.366, 5.763, 19.483], [4.025, 2.689, 13.999], [1.28, 7.737, 23.249], [1.274, 0.736, 23.244], [6.965, 1.256, 15.95], [3.863, 9.483, 22.138], [7.67, 5.98, 23.67], [9.107, 2.488, 22.136], [8.526, 0.659, 18.465], [10.48, 9.495, 23.63], [3.858, 2.483, 22.132], [3.362, 3.243, 19.802], [6.891, 3.155, 19.421], [9.405, 8.286, 17.848], [10.302, 1.842, 17.908], [1.71, 8.188, 18.849], [6.52, 4.232, 23.238], [2.394, 10.096, 18.891], [9.116, 9.488, 22.15], [2.748, 7.735, 21.854], [8.24, 4.615, 18.7], [0.523, 10.367, 17.823], [9.206, 5.94, 20.001], [4.927, 9.47, 16.985], [6.497, 4.64, 17.326], [7.106, 8.745, 19.492], [6.008, 10.39, 17.962], [9.654, 9.272, 20.121], [1.604, 8.956, 12.347], [1.705, 6.438, 14.908], [3.928, 4.439, 13.907], [6.495, 4.952, 15.601], [1.783, 1.559, 18.984], [0.855, 9.379, 14.798], [8.491, 9.47, 18.845], [9.666, 4.227, 13.391], [8.605, 10.284, 12.811], [2.672, 1.61, 14.268], [8.198, 9.344, 15.732], [3.645, 4.707, 17.719], [1.059, 3.578, 17.862], [9.354, 5.55, 17.288], [10.436, 6.676, 14.997], [7.784, 6.127, 15.274], [9.529, 2.682, 13.015]]}, "structure_after_r2SCAN": {"cell_angstrom": [10.5, 10.5, 29.0], "elements": "O Si O O O O O O Si Si O O O Si O O O Si O O Si O O O Si Si O Si Si Si Si O O O O O O Si Si O Si O Si O O O O O Si Si O O O Si O O O Si O O Si O Si O O Si Si O O O O O Hf O O O Hf O O O O O O O O O Hf O Hf O O O O O O O Hf O O O O O Hf O Hf O O O Hf O Hf Hf Hf O O O Hf O Hf Hf O O O Hf Hf O Hf O Hf O O Hf O O O Hf O Hf Hf Hf O Hf O O Ge O O O O O Ge Ge Ge O O Ge Be Be Ge O O O O O O O", "tags": "1100001100011111010100011011000110001000100101011100010010010101011010002121112222112222121221221112211112122222121211112112212221221111121221111111111111111111111111", "positions_angstrom": [[9.438, 5.226, 12.575], [0.779, 1.142, 9.404], [7.84, 9.416, 5.795], [8.157, 5.403, 7.585], [1.144, 0.239, 6.042], [3.814, 4.537, 5.783], [8.162, 9.341, 9.871], [6.578, 0.935, 9.912], [5.002, 1.686, 6.318], [2.759, 5.348, 6.745], [5.724, 2.92, 5.572], [9.971, 4.07, 15.005], [6.042, 8.879, 10.671], [7.572, 8.39, 11.138], [7.099, 4.464, 11.625], [7.851, 6.836, 11.004], [7.448, 3.324, 9.093], [8.438, 5.37, 11.355], [1.737, 1.59, 8.164], [2.979, 7.503, 14.1], [8.158, 5.497, 5.957], [0.932, 2.723, 5.844], [3.029, 6.828, 6.164], [9.22, 4.926, 9.991], [0.834, 9.538, 11.254], [9.995, 9.21, 8.848], [10.405, 8.595, 10.362], [0.366, 1.731, 12.212], [6.322, 9.556, 6.361], [4.019, 7.942, 6.779], [8.679, 4.283, 8.635], [5.314, 5.706, 10.11], [5.272, 5.135, 15.079], [1.177, 5.092, 6.644], [6.14, 9.698, 7.979], [0.122, 8.522, 5.799], [3.428, 10.235, 13.876], [4.744, 5.787, 8.641], [5.435, 4.437, 6.026], [9.903, 0.354, 8.897], [5.562, 4.468, 11.135], [5.652, 0.36, 5.701], [0.051, 3.935, 6.422], [4.542, 4.757, 12.338], [9.838, 3.474, 7.817], [5.201, 3.114, 10.297], [8.956, 8.503, 7.835], [1.641, 0.073, 10.313], [2.401, 8.975, 13.748], [6.161, 2.344, 9.235], [4.578, 7.365, 8.216], [5.369, 8.294, 5.948], [9.338, 4.465, 5.468], [9.666, 5.498, 15.791], [8.583, 6.984, 5.557], [2.973, 9.179, 6.689], [0.401, 2.195, 10.634], [1.333, 9.26, 6.646], [5.412, 1.902, 7.863], [6.043, 9.357, 15.466], [9.041, 8.372, 6.213], [8.152, 8.923, 12.502], [1.845, 1.586, 6.544], [10.32, 0.867, 16.054], [5.596, 4.886, 7.588], [7.506, 10.098, 15.321], [6.632, 9.883, 9.504], [3.397, 1.702, 6.135], [10.308, 0.103, 12.181], [3.217, 5.222, 8.328], [0.969, 8.95, 8.202], [6.674, 5.241, 5.328], [7.103, 7.397, 23.348], [2.732, 1.738, 15.894], [11.059, 5.658, 23.722], [4.596, 5.795, 19.997], [8.926, 2.176, 15.205], [10.307, 2.653, 19.757], [3.001, 9.155, 23.769], [5.806, 9.146, 23.718], [3.32, 3.899, 21.945], [0.6, 3.91, 21.758], [3.832, 9.958, 17.344], [8.245, 0.391, 14.04], [3.002, 5.649, 23.763], [8.576, 0.4, 21.957], [7.102, 0.398, 23.345], [8.248, 9.151, 23.774], [1.757, 3.502, 19.978], [0.606, 0.401, 21.761], [7.088, 5.574, 19.542], [11.052, 2.162, 23.712], [3.326, 0.4, 21.954], [2.565, 4.747, 14.368], [5.856, 7.391, 21.76], [8.578, 7.404, 21.964], [10.561, 9.337, 16.3], [1.77, 1.755, 12.995], [8.99, 2.643, 17.362], [5.849, 3.896, 21.752], [2.996, 2.154, 23.764], [7.371, 3.325, 14.785], [7.264, 1.424, 18.094], [4.452, 9.019, 20.087], [3.44, 2.415, 17.655], [0.608, 7.416, 21.769], [5.403, 2.169, 17.936], [8.572, 3.906, 21.952], [4.44, 5.648, 22.235], [8.243, 2.151, 23.763], [9.69, 5.654, 22.248], [1.852, 3.903, 23.341], [5.624, 3.992, 19.243], [5.855, 0.393, 21.757], [5.158, 7.537, 17.818], [5.805, 5.642, 23.714], [6.08, 7.338, 19.732], [2.49, 6.607, 16.629], [3.383, 6.219, 18.3], [10.987, 7.112, 19.62], [5.801, 2.149, 23.71], [1.871, 5.435, 19.508], [4.333, 2.525, 13.882], [1.858, 7.404, 23.352], [1.852, 0.403, 23.346], [7.404, 1.025, 16.12], [4.441, 9.15, 22.24], [8.248, 5.647, 23.772], [9.686, 2.155, 22.238], [9.024, 0.339, 18.59], [11.058, 9.162, 23.732], [4.436, 2.15, 22.234], [3.852, 2.975, 19.84], [7.362, 2.886, 19.526], [9.948, 7.988, 17.93], [10.79, 1.531, 18.037], [2.243, 7.884, 19.012], [7.098, 3.898, 23.34], [2.883, 9.795, 19.049], [9.694, 9.154, 22.252], [3.326, 7.402, 21.956], [8.699, 4.353, 18.819], [1.039, 10.071, 17.878], [9.752, 5.607, 20.106], [5.395, 9.196, 17.119], [6.897, 4.4, 17.42], [7.66, 8.405, 19.61], [6.489, 10.072, 18.12], [10.208, 8.961, 20.216], [1.83, 8.808, 12.236], [2.064, 6.304, 15.004], [4.226, 4.277, 13.963], [6.867, 4.709, 15.696], [2.288, 1.258, 19.08], [1.151, 9.244, 14.715], [9.028, 9.145, 18.945], [9.773, 4.081, 13.44], [8.882, 10.142, 12.874], [3.017, 1.415, 14.216], [8.626, 9.119, 15.91], [4.071, 4.414, 17.736], [1.536, 3.242, 17.935], [9.769, 5.298, 17.384], [10.793, 6.535, 15.16], [8.129, 5.932, 15.419], [9.777, 2.526, 13.102]]}, "run_times": ["melt and quench of 2 cells with the learned potential PET-MAD, 64 runs (166 atoms): 2,776 to 7,722 s each on 4 vCPUs (AMD EPYC, Intel Xeon).", "r²SCAN relaxation, 128 runs (166 atoms): 108 to 814 s each on 16 vCPUs (AMD EPYC, Intel Xeon).", "HSE06 single point, 4 runs (166 atoms): 473 to 689 s each on 16 vCPUs (AMD EPYC)."]}